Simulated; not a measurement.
{"formula": "Na2Si3O7·H2O", "space_group": "P2_1/c", "property": "relaxed structure and formation energy", "method": {"name": "r²SCAN", "program": "dft", "known_error": "On oxides and halides in our tests, it missed measured formation enthalpies by 0.07 eV per atom and volumes by 1% on average. Its competing phases and elements may have used any of our builds. Put on one zero, their energies agreed within 0.13 meV per atom in nine of ten, but about one magnetic run in fifty ended in another state."}, "notes": ["The hull is built from a list of measured and predicted phases of these elements, in the same method. Most of those were relaxed by a learned potential and then loosely by DFT, which in a few left the potential's cell as it was.", "A label such as Na1 counts that element's sites, in the structure's order.", "Our list of phases has no other structure of this formula, so none was compared.", "The gap in r²SCAN is typically 20 to 30% too narrow, by our tests."], "structure": {"cell": {"a": 7.302, "b": 12.73, "c": 9.066, "beta": 119.16}, "sites": [["Na", "4e", 0.1471, 0.1684, 0.4946], ["Na", "4e", 0.2955, 0.5777, 0.9643], ["H", "4e", 0.1951, 0.0935, 0.8221], ["H", "4e", 0.1526, 0.0004, 0.6996], ["Si", "4e", 0.2211, 0.6305, 0.5635], ["Si", "4e", 0.2555, 0.1028, 0.179], ["Si", "4e", 0.3571, 0.696, 0.3103], ["O", "4e", 0.0232, 0.1565, 0.0625], ["O", "4e", 0.1138, 0.0756, 0.7044], ["O", "4e", 0.2054, 0.6172, 0.1699], ["O", "4e", 0.2599, 0.5056, 0.5814], ["O", "4e", 0.2912, 0.6805, 0.7489], ["O", "4e", 0.3217, 0.0869, 0.3701], ["O", "4e", 0.3581, 0.6878, 0.4909], ["O", "4e", 0.3959, 0.1874, 0.1392]], "relaxed_in": "r²SCAN", "before_relaxation": {"source": "a measured one from the Crystallography Open Database", "space_group": "P2_1/c", "cell": {"a": 7.309, "b": 12.725, "c": 9.091, "beta": 119.01}, "sites": [["Na", "4e", 0.1478, 0.1695, 0.4893], ["Na", "4e", 0.2982, 0.579, 0.9644], ["H", "4e", 0.1921, 0.1218, 0.8123], ["H", "4e", 0.1967, 0.0124, 0.7306], ["Si", "4e", 0.2192, 0.6311, 0.5622], ["Si", "4e", 0.2555, 0.1014, 0.1754], ["Si", "4e", 0.3553, 0.695, 0.3084], ["O", "4e", 0.0252, 0.1547, 0.0589], ["O", "4e", 0.1351, 0.0815, 0.7097], ["O", "4e", 0.2061, 0.6161, 0.1692], ["O", "4e", 0.262, 0.5075, 0.5809], ["O", "4e", 0.2919, 0.6813, 0.7464], ["O", "4e", 0.3173, 0.0853, 0.3643], ["O", "4e", 0.3501, 0.689, 0.4859], ["O", "4e", 0.398, 0.185, 0.1379]]}}, "values": {"formation_energy_eV_per_atom": -2.45, "energy_above_hull_meV_per_atom": 5, "cohesive_energy_eV_per_atom": 5.35, "band_gap_eV": 5.28, "gap_is_direct": false, "least_direct_gap_eV": 5.31, "density_g_per_cm3": 2.35, "volume_Å3_per_atom": 12.27, "magnetic_order": "none", "dimensions_of_bonding": 3, "is_polar": false, "nearest_neighbours_Å": {"H–O": 0.96, "Si–O": 1.57, "Na–O": 2.31}, "neighbours": {"Na1": "5 O at 2.32 to 2.59 Å", "Na2": "6 O (5 at 2.31 to 2.61 and 1 at 3.01 Å) [2 more O at 3.47 to 3.48 Å]", "H1": "1 O at 0.96 Å, facing 1 O at 2.50 Å (O–H···O 131°)", "H2": "1 O at 1.01 Å, facing 1 O at 1.60 Å (O–H···O 174°)", "Si1, Si2 and Si3": "4 O at 1.57 to 1.66 Å [SiO₄ tetrahedron, angles 98 to 116°]", "O1, O5 and O8": "2 Si at 1.62 to 1.66 Å (128 to 144° apart) and 1 Na at 2.34 to 2.59 Å", "O2": "2 H at 0.96 and 1.01 Å (104° apart) and 2 Na at 2.35 and 2.61 Å (Na–O–Na 94°)", "O3": "1 Si at 1.57 Å and 2 Na at 2.31 and 2.35 Å", "O4": "2 Si at 1.61 and 1.65 Å (146° apart)", "O6": "1 Si at 1.57 Å and 3 Na (1 at 2.31, 1 at 2.32 and 1 at 2.45 Å)", "O7": "2 Si at 1.61 and 1.64 Å (137° apart) and 1 Na at 3.01 Å"}, "shortest_distances_of_other_pairs_Å": {"Si–Si": 2.95, "Na–Si": 3.26, "Na–Na": 3.37}, "lowest_mixture_of_other_formulas": [{"formula": "NaSi2O4(OH)·H2O", "space_group": "Fdd2", "share_of_atoms": 0.533, "formation_energy_eV_per_atom": -2.179, "structure_is_from": "the Materials Project"}, {"formula": "Na2Si2O5", "space_group": "P2_1/c", "share_of_atoms": 0.4, "formation_energy_eV_per_atom": -2.728, "structure_is_from": "the Materials Project"}, {"formula": "SiO2", "space_group": "P3_221", "share_of_atoms": 0.067, "formation_energy_eV_per_atom": -3.021, "structure_is_from": "the Materials Project"}], "energy_above_that_mixture_meV_per_atom": 5}, "measured": ["Measured at an unlisted temperature: a = 7.309 Å, b = 12.725 Å, c = 9.091 Å and β = 119.01° (Matijasic et al., International Journal of Inorganic Materials 2, 209, 2000; COD 1531781). The relaxed volume is 0.5% smaller. In the measured cell, the relaxed fractional coordinates put every atom but H within 0.16 Å of its measured place, and every H within 0.37 Å. A measured place of H is often rough, above all where it was found with X-rays, which hardly see H and put it too near the atom that it is bonded to.", "Measured: volume 12.32 Å³/atom (diffraction)."], "notes_on_the_results": {"notes": ["DFT reaches this structure both by itself and after a learned potential has taken the relaxation's first steps. No distortion of lower symmetry was looked for, except any that an order of spins or orbitals brings, so the crystal may be unstable against one.", "Through its 5 O, Na1 shares edges with 1 Na and 1 Si, and corners with 2 Na (Na–O–Na 94 to 117°) and 4 Si. Through its 6 O, Na2 shares edges with 2 Na and 1 Si, and corners with 2 Na (Na–O–Na 94 to 117°) and 5 Si. Through its 4 O, Si1 shares corners with 3 Na and 4 Si (Si–O–Si 128 to 146°). Through their 4 O, Si2 and Si3 each share an edge with 1 Na, and corners with 3 Na and 3 Si (Si–O–Si 128 to 146°).", "The formation energy is relative to bcc Na, H₂ molecules, diamond Si and O₂ molecules.", "The relaxed crystal is itself among the listed phases, one from the Materials Project, and the Materials Project or the COD lists a sample in its space group.", "No moments survive from a start with parallel spins.", "The band gap is indirect, from a point near k = (0.25, 0.01, −0.37) to Γ. At their nearest, the two edges' k-points lie 0.28 Å⁻¹ apart. The least direct gap lies at Γ. Here k is in the reciprocal axes of the conventional cell."]}, "run_times": {"relaxation_and_ground_state": ["The learned potential PET-MAD, first guess at the structure, which DFT may not use (60 atoms): 15 s on 4 vCPUs (Intel Xeon).", "r²SCAN single point, 3 runs (60 atoms): from 16 s (12 k-points, spin-polarised) to 19 s (60 k-points) on 16 vCPUs (AMD EPYC), summing to 51 s.", "r²SCAN relaxation, 2 runs (60 atoms, 12 k-points): 22 s (8 steps) and 28 s (7 steps) on 16 vCPUs (AMD EPYC).", "r²SCAN single point with band energies, 2 runs (60 atoms, 12 k-points): 21 s (bands at 22 k-points) and 48 s (bands at 69 k-points) on 16 vCPUs (AMD EPYC).", "Together these used 46 vCPU-minutes."]}}